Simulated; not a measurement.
{"material": "amorphous SiO₂/largely crystalline HfO₂ with an oxide layer of 75% Nb and 25% Lu", "family": "dipole layers between amorphous silica and largely crystalline hafnia", "design": {"dopant": "Lu", "codopant": "Nb", "share": 75}, "added_cations_1e14_per_cm2": {"Lu": 1.81, "Nb": 5.44}, "method": "Learned potentials made this structure. NEP89 quenched the two films, and PET-MAD relaxed them, and then, with every mass set to 25 u, melted the middle of the stack at 5000 K, held it at 3200 K for 4.5 ps, cooled it to 1400 K in 9 ps and then to 100 K, and relaxed it. r²SCAN at 500 eV (PAW, Γ point, dipole correction) then relaxed it for up to 12 steps, towards 0.12 eV/Å. Atoms tagged 0 stayed where the potentials put them, and those tagged 2 moved as one body. The undoped stacks' and crystalline oxides' values were calculated beforehand in the DFT code, with the same PAW files. A threshold shift is the vacuum step of a blank, which is the same stack with a layer of HfO₂, less this stack's.", "check_against_measurements": "This method missed its check: for six elements, differences between mean shifts were 0.32 V off, where 0.25 was allowed and predicting no change gives 0.44. That supports a large change's direction, and not its size. The other quantities are unchecked. No measured shift was compared for Lu. No measured shift was compared for Nb.", "limits": "There is no silicon channel, gate metal or fixed charge, and the layer was put at the interface by hand. The potentials have no explicit long-range electrostatics. PET-MAD's energies favour large dipoles more than r²SCAN's do, so it probably exaggerates differences between layers. The slab's free faces can set its gap. The melt's height is fixed by an assumed volume for each oxide, which the added thickness mostly repeats.", "note": "This is one small glass. Its step scatters from glass to glass by 0.6 to 1.2 V, depending on the layer, so only the mean of many is a prediction. A state's shares are as the DFT code divides it among the atoms, and another division would give other shares.", "zero_of_the_shifts": "The blank only adds HfO₂ to HfO₂, which should shift nothing, yet its vacuum step lies 0.26 ± 0.05 V from that of the stack with no layer, for an unknown cause. So the zero of these shifts is unsure by about that much, and those from the blank were mostly more negative than the measured ones. This layer's mean shift is negative from the blank and positive from the stack with no layer, so the calculation doesn't show which way it moves a threshold.", "threshold_shift_of_all_cells_V": {"mean": -0.07, "standard_error": 0.066, "cells": 128, "mean_from_the_stack_with_no_layer": 0.194}, "r2SCAN": {"vacuum_step_hafnia_less_silica_eV": -1.223, "slab_gap_eV": 3.33, "highest_filled_state_shares": {"O": 0.94, "Si": 0.0, "Hf": 0.05, "Lu": 0.01, "Nb": 0.01}, "lowest_empty_state_shares": {"O": 0.3, "Si": 0.0, "Hf": 0.06, "Lu": 0.0, "Nb": 0.63}, "threshold_shift_V": -0.366, "largest_force_left_eV_per_angstrom": 0.482, "dopants": {"Lu": {"effective_coordination_number": 4.93, "oxygen_bond_angstrom": 2.21, "share_of_its_oxygens_on_Si": 0.25, "share_of_its_oxygens_on_Hf": 0.75}, "Nb": {"effective_coordination_number": 5.11, "oxygen_bond_angstrom": 1.952, "share_of_its_oxygens_on_Si": 0.29, "share_of_its_oxygens_on_Hf": 0.57}}, "Si_O_Si_bridges": 43, "oxygens_on_one_Si": 10, "O_O_bonds": 0}, "structure_from_the_learned_potentials": {"cell_angstrom": [10.5, 10.5, 30.0], "elements": "O Si O O Si O O O O O O O Si Si O O Si Si O O Si O O O O O O Si Si O Si Si O Si Si Si O Si O O O Si Si O O O O O Si Si O O Si Si O O O O O O Si O O O O Si O O O O Si O O O O Hf O O Hf O O O O O O O Hf O O O O O O Hf O O O O Hf O O O Hf Hf O O Hf Hf O O O O O O O O Hf O Hf O Hf Hf O Hf O Hf O Hf O Hf Hf O Hf O O Hf O Hf Hf O O Hf O Hf O O O O O Lu O O O O O O O O Nb Nb Nb O O Nb Lu Nb Nb O O O", "tags": "11101010001001110000010010011111101100010101111100010010000101001011001012222211221111222121212211221211112221111112122212222121211121212221121111111111111111111111111111", "positions_angstrom": [[4.55, 4.406, 10.749], [1.774, 6.723, 11.536], [0.653, 2.516, 11.92], [10.174, 3.996, 5.471], [6.544, 1.526, 12.071], [6.128, 1.006, 5.949], [4.861, 2.034, 9.699], [4.032, 7.667, 8.573], [0.287, 7.834, 7.787], [8.171, 8.088, 8.137], [5.109, 1.098, 12.745], [9.475, 1.37, 5.863], [5.433, 10.312, 6.844], [3.91, 3.368, 9.604], [9.726, 8.665, 10.177], [9.581, 9.512, 12.842], [9.619, 8.668, 8.537], [2.504, 10.096, 7.105], [2.319, 4.42, 5.85], [2.261, 8.677, 6.303], [0.765, 8.012, 6.243], [6.76, 7.115, 10.103], [1.303, 0.606, 6.732], [10.314, 9.224, 5.632], [8.276, 7.488, 12.123], [5.412, 8.695, 6.526], [7.575, 3.194, 5.773], [4.668, 3.971, 15.085], [4.062, 8.447, 12.281], [2.388, 3.028, 10.106], [6.775, 7.11, 11.711], [0.722, 2.204, 13.508], [10.323, 4.048, 9.999], [4.936, 7.294, 7.268], [5.514, 4.348, 12.062], [1.139, 3.687, 10.886], [6.409, 2.52, 8.076], [6.594, 1.3, 9.137], [6.242, 6.45, 7.716], [1.618, 5.114, 11.526], [8.523, 5.543, 8.695], [9.638, 8.274, 11.776], [10.264, 0.127, 6.516], [7.176, 1.012, 10.584], [0.475, 3.73, 14.057], [3.622, 9.505, 13.408], [6.466, 5.626, 12.192], [5.648, 8.085, 12.359], [9.132, 2.937, 6.18], [0.816, 5.0, 6.104], [6.099, 10.469, 8.326], [1.968, 7.436, 10.078], [6.217, 2.586, 6.45], [9.75, 4.507, 8.569], [3.096, 7.126, 12.415], [9.269, 3.171, 7.784], [0.504, 5.069, 7.702], [4.152, 6.164, 6.392], [0.719, 6.55, 5.539], [3.829, 9.105, 10.816], [3.755, 4.588, 6.623], [4.757, 4.27, 13.489], [2.544, 9.824, 8.697], [3.454, 4.271, 8.186], [0.422, 7.37, 12.153], [7.463, 6.754, 8.708], [6.563, 3.118, 11.95], [10.097, 1.355, 14.304], [3.888, 0.28, 6.703], [4.923, 3.544, 6.124], [3.061, 8.516, 9.526], [9.679, 10.195, 7.979], [1.271, 0.369, 21.073], [2.818, 2.449, 22.509], [0.092, 2.441, 22.703], [4.222, 7.69, 22.999], [2.85, 0.692, 24.46], [8.102, 0.693, 24.46], [2.228, 1.944, 20.63], [4.051, 0.794, 20.84], [0.086, 5.937, 22.708], [8.096, 4.192, 24.474], [9.575, 4.302, 20.81], [5.065, 6.047, 18.934], [2.609, 5.448, 18.214], [7.911, 9.88, 18.071], [9.469, 4.188, 22.999], [2.846, 4.189, 24.469], [0.412, 0.686, 24.518], [0.579, 2.186, 19.307], [2.81, 5.935, 22.512], [8.608, 4.024, 16.036], [8.06, 5.935, 22.513], [6.168, 6.167, 20.543], [8.069, 2.451, 22.513], [0.093, 9.436, 22.7], [9.025, 0.757, 20.843], [4.221, 7.466, 20.926], [1.56, 2.44, 24.091], [8.099, 7.688, 24.464], [9.491, 7.933, 20.813], [5.658, 7.695, 24.529], [2.384, 6.496, 16.547], [0.959, 9.009, 20.468], [5.799, 1.498, 17.698], [7.045, 3.107, 19.378], [4.222, 4.192, 22.998], [6.811, 2.443, 24.096], [5.339, 9.44, 22.707], [10.274, 9.692, 19.105], [7.528, 1.165, 15.817], [7.889, 5.857, 19.628], [1.19, 6.856, 20.153], [4.596, 4.49, 20.905], [6.794, 7.87, 16.959], [0.408, 7.689, 24.524], [1.688, 3.598, 18.347], [5.662, 0.692, 24.521], [9.474, 7.686, 22.996], [5.655, 4.192, 24.527], [8.19, 9.55, 20.056], [4.228, 0.694, 22.995], [2.847, 7.688, 24.466], [6.806, 5.941, 24.099], [5.343, 2.444, 22.706], [8.994, 2.571, 19.99], [5.336, 5.943, 22.712], [4.83, 9.363, 20.22], [2.817, 9.439, 22.51], [3.023, 5.768, 20.252], [7.332, 2.725, 16.992], [10.476, 4.838, 18.316], [1.559, 9.436, 24.091], [3.711, 5.133, 15.714], [8.069, 9.439, 22.511], [5.395, 1.99, 19.565], [0.405, 4.187, 24.525], [9.479, 0.688, 22.993], [6.809, 9.44, 24.093], [6.383, 0.293, 20.184], [7.64, 0.916, 13.062], [1.555, 5.936, 24.095], [6.583, 8.185, 20.365], [6.372, 10.108, 16.764], [4.945, 9.538, 18.239], [2.02, 0.396, 17.186], [8.785, 6.75, 15.314], [2.78, 9.187, 19.378], [5.972, 4.181, 16.093], [10.38, 0.533, 17.486], [1.933, 4.088, 20.393], [0.909, 3.009, 16.582], [7.398, 9.317, 15.051], [2.141, 1.442, 13.833], [4.255, 2.417, 15.154], [4.381, 10.33, 15.812], [8.951, 2.094, 18.011], [3.38, 2.456, 18.952], [9.777, 6.083, 19.573], [3.879, 0.759, 14.2], [8.663, 8.019, 16.482], [1.619, 8.246, 17.142], [3.98, 7.702, 16.501], [3.061, 9.42, 17.414], [5.504, 6.253, 16.935], [8.729, 10.447, 14.265], [10.377, 4.32, 15.724], [9.741, 9.649, 15.898], [9.458, 7.242, 18.073], [0.733, 5.958, 15.638]]}, "structure_after_r2SCAN": {"cell_angstrom": [10.5, 10.5, 30.0], "elements": "O Si O O Si O O O O O O O Si Si O O Si Si O O Si O O O O O O Si Si O Si Si O Si Si Si O Si O O O Si Si O O O O O Si Si O O Si Si O O O O O O Si O O O O Si O O O O Si O O O O Hf O O Hf O O O O O O O Hf O O O O O O Hf O O O O Hf O O O Hf Hf O O Hf Hf O O O O O O O O Hf O Hf O Hf Hf O Hf O Hf O Hf O Hf Hf O Hf O O Hf O Hf Hf O O Hf O Hf O O O O O Lu O O O O O O O O Nb Nb Nb O O Nb Lu Nb Nb O O O", "tags": "11101010001001110000010010011111101100010101111100010010000101001011001012222211221111222121212211221211112221111112122212222121211121212221121111111111111111111111111111", "positions_angstrom": [[4.816, 4.463, 10.569], [1.856, 6.772, 11.571], [0.794, 2.638, 11.905], [10.174, 3.996, 5.471], [6.997, 1.637, 11.984], [6.128, 1.006, 5.949], [4.941, 2.008, 9.721], [4.032, 7.667, 8.573], [0.287, 7.834, 7.787], [8.171, 8.088, 8.137], [5.668, 1.224, 12.856], [9.475, 1.37, 5.863], [5.433, 10.312, 6.844], [4.021, 3.375, 9.569], [9.789, 8.608, 10.135], [10.064, 9.652, 12.559], [9.619, 8.668, 8.537], [2.504, 10.096, 7.105], [2.319, 4.42, 5.85], [2.261, 8.677, 6.303], [0.765, 8.012, 6.243], [6.82, 7.164, 10.119], [1.303, 0.606, 6.732], [10.314, 9.224, 5.632], [8.318, 7.747, 12.171], [5.412, 8.695, 6.526], [7.575, 3.194, 5.773], [5.33, 3.967, 14.815], [4.136, 8.593, 12.286], [2.525, 3.057, 10.122], [6.866, 7.215, 11.724], [1.2, 2.502, 13.465], [10.417, 4.108, 9.985], [4.936, 7.294, 7.268], [5.837, 4.346, 11.834], [1.268, 3.767, 10.836], [6.409, 2.52, 8.076], [6.594, 1.3, 9.137], [6.242, 6.45, 7.716], [1.834, 5.163, 11.475], [8.523, 5.543, 8.695], [9.772, 8.298, 11.724], [10.264, 0.127, 6.516], [7.327, 0.936, 10.494], [0.65, 3.941, 14.002], [3.819, 9.744, 13.371], [6.654, 5.69, 12.18], [5.692, 8.113, 12.389], [9.132, 2.937, 6.18], [0.816, 5.0, 6.104], [6.099, 10.469, 8.326], [2.021, 7.523, 10.135], [6.217, 2.586, 6.45], [9.75, 4.507, 8.569], [3.112, 7.315, 12.481], [9.269, 3.171, 7.784], [0.504, 5.069, 7.702], [4.152, 6.164, 6.392], [0.719, 6.55, 5.539], [3.935, 9.17, 10.786], [3.755, 4.588, 6.623], [5.103, 3.993, 13.216], [2.544, 9.824, 8.697], [3.454, 4.271, 8.186], [0.405, 7.225, 12.123], [7.463, 6.754, 8.708], [6.971, 3.206, 11.595], [10.86, 1.432, 14.357], [3.888, 0.28, 6.703], [4.923, 3.544, 6.124], [3.114, 8.559, 9.539], [9.679, 10.195, 7.979], [2.2, 0.624, 20.639], [3.804, 2.672, 22.028], [1.079, 2.664, 22.222], [5.209, 7.913, 22.518], [3.837, 0.915, 23.978], [9.088, 0.916, 23.979], [3.164, 2.186, 20.158], [4.992, 1.027, 20.388], [1.072, 6.16, 22.227], [9.082, 4.414, 23.993], [10.586, 4.506, 20.289], [6.126, 6.178, 18.413], [3.584, 5.662, 17.788], [8.779, 9.916, 17.669], [10.456, 4.41, 22.518], [3.833, 4.412, 23.988], [1.398, 0.909, 24.037], [1.556, 2.422, 18.799], [3.796, 6.158, 22.03], [9.262, 4.522, 16.282], [9.046, 6.158, 22.032], [7.141, 6.39, 20.048], [9.055, 2.674, 22.032], [1.079, 9.658, 22.219], [10.002, 0.966, 20.362], [5.166, 7.672, 20.421], [2.546, 2.663, 23.61], [9.085, 7.911, 23.983], [10.471, 8.18, 20.329], [6.644, 7.918, 24.048], [3.295, 6.687, 16.116], [1.903, 9.324, 19.883], [6.671, 1.634, 17.388], [8.032, 3.287, 18.916], [5.209, 4.414, 22.517], [7.797, 2.666, 23.615], [6.325, 9.663, 22.226], [11.299, 10.024, 18.505], [8.332, 1.308, 15.469], [8.906, 6.12, 19.229], [2.174, 7.112, 19.707], [5.564, 4.666, 20.42], [7.733, 7.927, 16.556], [1.394, 7.912, 24.042], [2.671, 3.808, 17.812], [6.648, 0.914, 24.04], [10.46, 7.909, 22.515], [6.642, 4.414, 24.046], [9.108, 9.76, 19.616], [5.214, 0.916, 22.514], [3.833, 7.911, 23.985], [7.792, 6.164, 23.618], [6.33, 2.667, 22.225], [10.016, 2.729, 19.459], [6.322, 6.166, 22.231], [5.763, 9.583, 19.795], [3.803, 9.662, 22.029], [3.956, 5.967, 19.798], [8.164, 2.886, 16.678], [11.467, 5.158, 17.786], [2.545, 9.659, 23.61], [4.657, 5.335, 15.358], [9.055, 9.662, 22.03], [6.324, 2.239, 19.214], [1.391, 4.41, 24.044], [10.466, 0.911, 22.512], [7.795, 9.663, 23.612], [7.321, 0.502, 19.778], [8.297, 1.24, 12.826], [2.541, 6.158, 23.614], [7.532, 8.396, 19.951], [7.25, 10.239, 16.392], [5.9, 9.6, 17.834], [3.071, 0.457, 16.128], [9.899, 6.761, 15.175], [3.724, 9.559, 18.87], [6.8, 4.132, 15.534], [11.441, 0.84, 16.774], [2.87, 4.31, 19.924], [1.681, 3.29, 16.195], [8.209, 9.422, 14.713], [2.732, 1.958, 13.581], [4.721, 2.551, 15.278], [5.374, 10.407, 15.456], [9.868, 2.14, 17.534], [4.32, 2.658, 18.488], [10.788, 6.295, 19.232], [4.272, 0.958, 14.213], [9.592, 8.185, 16.221], [2.583, 8.43, 16.783], [4.936, 7.872, 16.066], [4.084, 9.531, 16.889], [6.501, 6.275, 16.386], [9.378, 10.688, 13.992], [10.991, 4.832, 15.633], [10.546, 9.767, 15.549], [10.471, 7.508, 17.734], [1.777, 6.112, 15.11]]}, "run_times": ["melt and quench of 2 cells with the learned potential PET-MAD, 64 runs (170 atoms): 2,197 to 5,024 s each on 4 vCPUs (AMD EPYC, Intel Xeon).", "r²SCAN relaxation, 128 runs (170 atoms): 110 to 1,292 s each on 16 vCPUs (AMD EPYC, Intel Xeon).", "HSE06 single point, 4 runs (170 atoms): 473 to 808 s each on 16 vCPUs (AMD EPYC, Intel Xeon)."]}